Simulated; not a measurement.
{"series": "Knocking As off bare In₀.₅Ga₀.₅As(110), from atom 57", "what_changes": "the kick's angle from the normal, at one azimuth", "about": "These values are gathered from the members' own records, and the series may have further members that aren't given here. A pair of members is compared in the methods that have both. The methods disagree on it if two put it in opposite orders, each by more than any stated margin, and it's otherwise too close to tell if one is within that margin. Signs are counted likewise. A percentage is null where the mean size is within the margin. Agreement between methods doesn't show that they're right.", "quantities": [{"quantity": "the least kick that takes it off, in eV", "methods_and_checks": ["Molecular dynamics in r²SCAN in VASP, on few k-points, with each threshold found to within 3%. Where surfaces are compared, each has one site, chosen for its few bonds to the host, and beside a foreign atom if any is. It needn't be the easiest site. A group's atoms all get the same velocity, and the threshold for a recoil of just one of them could be quite different. A sample was searched again in other functionals. Three thresholds in r²SCAN were checked against electron-beam damage. A threshold's largest part is the energy to free an atom, which was checked by 24 elements' cohesive energies, without zero-point or spin–orbit terms. In r²SCAN those are a mean of 0.36 eV (6%) off, and the differences between elements 0.51 eV (25%), of which 94% have the right sign. The three thresholds meet the marks that were set beforehand, and those differences miss theirs, of 20%. Neither check has a surface of this sort, so it's unchecked."], "members": [{"member": "0°", "r²SCAN": 6.87}, {"member": "25°", "r²SCAN": 7.56}, {"member": "50°", "r²SCAN": 12.2}]}, {"quantity": "the frozen removal energy, in eV", "methods_and_checks": ["In VASP, on few k-points. The energy to take the kicked atoms far away with every atom frozen, theirs and the slab's, as single points on the r²SCAN structure. The slab and the free atoms are each neutral, and each the lowest that a few starting spins led to. The other methods start from r²SCAN's electronic states, and only rVV10 has long-range dispersion. Nothing relaxes, so it's more than a desorption energy. It can't be measured."], "members": [{"member": "0°", "r²SCAN": 5.22, "r²SCAN+rVV10": 5.38, "PBEsol": 5.47, "RPBE": 4.52, "HSE06": 5.16}, {"member": "25°", "r²SCAN": 5.22, "r²SCAN+rVV10": 5.38, "PBEsol": 5.47, "RPBE": 4.52, "HSE06": 5.16}, {"member": "50°", "r²SCAN": 5.22, "r²SCAN+rVV10": 5.38, "PBEsol": 5.47, "RPBE": 4.52, "HSE06": 5.16}], "agreement": {"margin": 0.1, "all methods": {"on_each_member's_sign": {"agree": 3, "disagree": 0}, "on_each_pair's_order": {"agree": 0, "disagree": 0, "too_close_to_tell": 3}}, "r²SCAN+rVV10 against r²SCAN": {"on_each_member's_sign": {"agree": 3, "disagree": 0}, "on_each_pair's_order": {"agree": 0, "disagree": 0, "too_close_to_tell": 3}, "mean_difference": 0.16, "mean_absolute_difference_as_percent_of_the_mean_size": 3.1, "mean_absolute_difference_in_changes_between_members_as_percent_of_their_mean_size": null}, "PBEsol against r²SCAN": {"on_each_member's_sign": {"agree": 3, "disagree": 0}, "on_each_pair's_order": {"agree": 0, "disagree": 0, "too_close_to_tell": 3}, "mean_difference": 0.25, "mean_absolute_difference_as_percent_of_the_mean_size": 4.8, "mean_absolute_difference_in_changes_between_members_as_percent_of_their_mean_size": null}, "RPBE against r²SCAN": {"on_each_member's_sign": {"agree": 3, "disagree": 0}, "on_each_pair's_order": {"agree": 0, "disagree": 0, "too_close_to_tell": 3}, "mean_difference": -0.7, "mean_absolute_difference_as_percent_of_the_mean_size": 13.4, "mean_absolute_difference_in_changes_between_members_as_percent_of_their_mean_size": null}, "HSE06 against r²SCAN": {"on_each_member's_sign": {"agree": 3, "disagree": 0}, "on_each_pair's_order": {"agree": 0, "disagree": 0, "too_close_to_tell": 3}, "mean_difference": -0.06, "mean_absolute_difference_as_percent_of_the_mean_size": 1.1, "mean_absolute_difference_in_changes_between_members_as_percent_of_their_mean_size": null}}}]}